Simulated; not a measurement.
{"formula": "Sc3CuN", "space_group": "Imma", "property": "plasma frequency and Fermi velocity", "method": {"name": "r²SCAN", "program": "The DFT code and BoltzTraP2 26.3.1", "known_error": "In our tests on 28 metals, its plasma frequencies missed the measured ones by 13% in the median and were mostly too high, most of all in the magnets Fe and FeSn, at 1.7 and 2.6 times the measured."}, "notes": ["BoltzTraP2 interpolated the bands from 366 irreducible k-points. The sums over the Fermi surface are at 300 K, without spin–orbit coupling. The plasma frequency is Drude's, unscreened. All electrons are taken to have one mean free path λ, which isn't calculated. Correlations that make electrons heavier are left out."], "structure": {"cell": {"a": 6.217, "b": 8.574, "c": 6.103}, "sites": [["Sc", "4e", 0, 0.25, 0.0895], ["Sc", "8g", 0.25, 0.5471, 0.25], ["Cu", "4e", 0, 0.25, 0.5125], ["N", "4a", 0, 0, 0]], "relaxed_in": "r²SCAN", "starting_structure": "a calculated one from the Open Quantum Materials Database"}, "values": {"plasma_frequency_eV": 2.47, "rms_fermi_velocity_1e5_m_per_s": 2.3, "resistivity_times_mean_free_path_1e-16_ohm_m2": 21.4, "lowest_plasma_frequency_eV": 2.26, "highest_plasma_frequency_eV": 2.71, "resistivity_times_mean_free_path_along_best_axis_1e-16_ohm_m2": 15.5, "resistivity_times_mean_free_path_along_worst_axis_1e-16_ohm_m2": 27.1}, "ground_state": {"method": "r²SCAN", "program": "dft", "energy_above_hull_meV_per_atom": 1, "magnetic_order": "none"}, "notes_on_the_results": {"notes": ["The plasma frequency is 2.71 eV along a, 2.43 along b and 2.26 along c, with a root mean square of 2.47. On their own k-mesh, these sums have 0.72 states per eV and atom at the Fermi level.", "The resistivity times λ is 15.5 × 10⁻¹⁶ Ω m² along a, 25.6 along b and 27.1 along c, with a harmonic mean of 21.4.", "The remaining notes are on the crystal's structure and ground state.", "The crystal's relaxation began in space group P-1 with 10 atoms in the primitive cell, and ended within 0.03 Å of the higher symmetry of space group Imma."]}, "run_times": {"this_property": ["r²SCAN single point with band energies, 3 runs (10 atoms, 300 k-points): from 14 s (bands at 150 k-points) to 18 s (bands at 320 k-points) on 16 vCPUs (AMD EPYC), summing to 46 s.", "BoltzTraP2, band interpolation and Boltzmann transport, 2 runs (10 atoms, 6 bands): 4 s (150 irreducible k-points) and 4 s (366 irreducible k-points) on 4 vCPUs (AMD EPYC).", "Together these used 13 vCPU-minutes."]}}